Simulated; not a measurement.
{"formula": "C11H14ClNO2", "space_group": "P2_1", "property": "relaxed structure and formation energy", "method": {"name": "r²SCAN+rVV10", "program": "dft", "known_error": "On molecular and organic crystals with hydrogen in our tests, none with a Hubbard U, it put 14 formation energies 0.1 eV per atom below their measured enthalpies, and made volumes 5% too small, on average. Its competing phases and elements may have used any of our builds. Put on one zero, their energies agreed within 0.13 meV per atom in nine of ten, but about one magnetic run in fifty ended in another state."}, "notes": ["The hull is built from a list of measured and predicted phases of these elements, in the same method. Most of those were relaxed by a learned potential and then loosely by DFT, which in a few left the potential's cell as it was.", "The formation energy leaves out zero-point energy, which matters with so much hydrogen, and in our tests those of compounds rich in N–H bonds lay 0.06 to 0.19 eV per atom below their measured enthalpies.", "The cohesive energy is relative to free atoms, and not to free molecules.", "An organic compound can lie far above the hull and still keep, since its bonds change only over high barriers.", "The groups are judged by their atoms' distances, and leave out bonds to metals.", "A label such as C1 counts that element's sites, in the structure's order.", "The formation energy is relative to graphite, H₂ molecules, O₂ molecules, N₂ molecules and Cl₂ molecules.", "Our list of phases has no other structure of this formula, so none was compared.", "In a crystal of molecules, the gap in r²SCAN+rVV10 was typically 35 to 45% narrower than by G₀W₀ in our tests."], "values": {"formation_energy_eV_per_atom": -0.245, "energy_above_hull_meV_per_atom": 189, "cohesive_energy_eV_per_atom": 4.7, "band_gap_eV": 4.3, "gap_is_direct": false, "least_direct_gap_eV": 4.4, "density_g_per_cm3": 1.42, "volume_Å3_per_atom": 9.18, "magnetic_order": "none", "covalent_groups_of_non_metals_per_formula_unit": {"C11H14ClNO2": 1}, "dimensions_of_bonding": 0, "is_polar": true, "nearest_neighbours_Å": {"H–O": 0.98, "H–N": 1.02, "C–H": 1.08, "C–O": 1.24, "C–C": 1.39, "C–Cl": 1.74}, "neighbours": {"C1": "1 H at 1.10 Å, 1 O at 1.43 Å and 2 C at 1.51 and 1.53 Å", "C2": "3 C (2 at 1.39 and 1 at 1.51 Å)", "C3, C6, C7 and C9": "1 H at 1.08 to 1.09 Å and 2 C at 1.39 Å (C–C–C 119 to 121°)", "C4": "1 H at 1.09 Å and 3 C (1 at 1.52 and 2 at 1.53 Å)", "C5": "3 H at 1.09 Å and 1 C at 1.53 Å", "C8": "1 O at 1.24 Å, 1 N at 1.34 Å (O–C–N 123°) and 1 C at 1.52 Å", "C10": "2 C at 1.39 Å (121° apart) and 1 Cl at 1.74 Å", "C11": "3 H at 1.09 Å and 1 N at 1.45 Å", "H1": "1 O at 0.98 Å, facing 1 O at 1.76 Å (O–H···O 168°)", "H2, H3, H4, H5, H6, H7, H8, H9, H11, H12, H13 and H14": "1 C at 1.08 to 1.10 Å", "H10": "1 N at 1.02 Å, facing 1 O at 1.89 Å (N–H···O 158°)", "O1": "1 H at 0.98 Å and 1 C at 1.43 Å", "O2": "1 C at 1.24 Å", "N": "1 H at 1.02 Å and 2 C at 1.34 and 1.45 Å (C–N–C 121°)", "Cl": "1 C at 1.74 Å"}, "lowest_mixture_of_other_formulas": [{"formula": "C", "share_of_atoms": 0.328}, {"formula": "CH4", "space_group": "I-43m", "share_of_atoms": 0.259, "formation_energy_eV_per_atom": -0.258, "structure_is_from": "the Materials Project"}, {"formula": "H2O", "space_group": "R-3", "share_of_atoms": 0.207, "formation_energy_eV_per_atom": -1.067, "structure_is_from": "the Materials Project"}, {"formula": "NH4Cl", "space_group": "P-43m", "share_of_atoms": 0.207, "formation_energy_eV_per_atom": -0.706, "structure_is_from": "the Materials Project"}], "energy_above_that_mixture_meV_per_atom": 189}, "structure": {"cell": {"a": 10.628, "b": 4.684, "c": 11.381, "beta": 109.92}, "sites": [["C", "2a", 0.0063, 0, 0.3238], ["C", "2a", 0.1068, 0.3619, 0.7788], ["C", "2a", 0.133, 0.4396, 0.9031], ["C", "2a", 0.1354, 0.8248, 0.3536], ["C", "2a", 0.1788, 0.7757, 0.2402], ["C", "2a", 0.1832, 0.1458, 0.752], ["C", "2a", 0.2324, 0.3041, 0.9993], ["C", "2a", 0.2492, 0.9748, 0.4531], ["C", "2a", 0.2826, 0.0069, 0.847], ["C", "2a", 0.3059, 0.0879, 0.9699], ["C", "2a", 0.4565, 0.9202, 0.6272], ["H", "2a", -0.0035, 0.2115, 0.4729], ["H", "2a", 0.0242, 0.2139, 0.2937], ["H", "2a", 0.0762, 0.6112, 0.9255], ["H", "2a", 0.1036, 0.6522, 0.1687], ["H", "2a", 0.1191, 0.6172, 0.3897], ["H", "2a", 0.1658, 0.0846, 0.6559], ["H", "2a", 0.1933, 0.9782, 0.1989], ["H", "2a", 0.2546, 0.3693, 0.0954], ["H", "2a", 0.2729, 0.6579, 0.2681], ["H", "2a", 0.3182, 0.5916, 0.5314], ["H", "2a", 0.3411, 0.837, 0.8266], ["H", "2a", 0.4348, 0.1003, 0.6781], ["H", "2a", 0.476, 0.4927, 0.4207], ["H", "2a", 0.4938, 0.2537, 0.3066], ["O", "2a", 0.0282, 0.5222, 0.5654], ["O", "2a", 0.265, 0.2364, 0.4506], ["N", "2a", 0.3337, 0.8064, 0.5392], ["Cl", "2a", 0.4317, 0.9183, 0.089]], "relaxed_in": "r²SCAN+rVV10", "before_relaxation": {"source": "a measured one from the Crystallography Open Database", "space_group": "P2_1", "cell": {"a": 10.848, "b": 4.755, "c": 11.517, "beta": 111.11}, "sites": [["C", "2a", 0.0082, 0, 0.3239], ["C", "2a", 0.106, 0.3649, 0.7792], ["C", "2a", 0.1354, 0.4445, 0.9026], ["C", "2a", 0.1362, 0.8315, 0.3532], ["C", "2a", 0.1764, 0.7895, 0.2399], ["C", "2a", 0.1799, 0.1492, 0.7537], ["C", "2a", 0.2365, 0.3159, 0.9989], ["C", "2a", 0.25, 0.9803, 0.4534], ["C", "2a", 0.2806, 0.0165, 0.8497], ["C", "2a", 0.3069, 0.1013, 0.9711], ["C", "2a", 0.4581, 0.9199, 0.6272], ["H", "2a", 0.015, 0.1809, 0.4706], ["H", "2a", 0.0228, 0.1865, 0.295], ["H", "2a", 0.0863, 0.5865, 0.921], ["H", "2a", 0.1106, 0.6786, 0.1787], ["H", "2a", 0.1239, 0.6463, 0.3847], ["H", "2a", 0.1617, 0.0934, 0.6718], ["H", "2a", 0.1837, 0.9693, 0.2049], ["H", "2a", 0.2565, 0.3736, 0.0809], ["H", "2a", 0.26, 0.6945, 0.2649], ["H", "2a", 0.3178, 0.6362, 0.5378], ["H", "2a", 0.3295, 0.8727, 0.8324], ["H", "2a", 0.4387, 0.0666, 0.6753], ["H", "2a", 0.4877, 0.4937, 0.4157], ["H", "2a", 0.4957, 0.2705, 0.3184], ["O", "2a", 0.0211, 0.5375, 0.5652], ["O", "2a", 0.2646, 0.2364, 0.4524], ["N", "2a", 0.3357, 0.8123, 0.5372], ["Cl", "2a", 0.4337, 0.9372, 0.0908]]}}, "measured": ["Measured at 100 K: a = 10.848 Å, b = 4.755 Å, c = 11.517 Å and β = 111.11° (Gao et al., Journal of the American Chemical Society, 2019; COD 4128940). The relaxed volume is 3.9% smaller. In the measured cell, the relaxed fractional coordinates put every atom but H within 0.09 Å of its measured place, and every H within 0.28 Å. A measured place of H is often rough, above all where it was found with X-rays, which hardly see H and put it too near the atom that it is bonded to."], "notes_on_the_results": {"notes": ["DFT reaches this structure both by itself and after a learned potential has taken the relaxation's first steps. No distortion of lower symmetry was looked for, except any that an order of spins or orbitals brings, so the crystal may be unstable against one.", "The strongest bonds, judged by their lengths, form separate C₁₁H₁₄O₂NCl groups, and the shortest contact between those is H–O at 1.76 Å. Between atoms other than H it is O–O at 2.73 Å.", "No moments survive from a start with parallel spins.", "The band gap is indirect, from a point near k = (0.04, 0.46, 0.48) to a point near k = (0.36, 0, −0.47). The least direct gap lies at a point near k = (0.06, 0.46, 0.45). Here k is in the reciprocal axes of the conventional cell."]}, "run_times": {"relaxation_and_ground_state": ["The learned potential PET-MAD, first guess at the structure, which DFT may not use (58 atoms): 26 s on 4 vCPUs (Intel Xeon).", "r²SCAN+rVV10 single point, 2 runs (58 atoms, spin-polarised): 18 s (18 k-points) and 20 s (24 k-points) on 16 vCPUs (AMD EPYC).", "r²SCAN+rVV10 relaxation, 3 runs (58 atoms): from 25 s (72 k-points, 2 steps) to 44 s (18 k-points, 14 steps) on 16 vCPUs (AMD EPYC), summing to 98 s.", "r²SCAN+rVV10 single point with band energies, 3 runs (58 atoms, 24 k-points): from 28 s (bands at 40 k-points) to 33 s (bands at 57 k-points) on 16 vCPUs (AMD EPYC), summing to 90 s.", "Together these used 62 vCPU-minutes."]}}